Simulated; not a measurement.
{"material": "Pnma Co₂Si(001) on Pnma Ca₂Si(001)", "family": "metals on semiconductors and insulators", "design": {"substrate": "Ca2Si", "film": "Co2Si", "fit": 1}, "method": "One abrupt interface between two stoichiometric slabs in vacuum, at 0 K, with the film strained to the substrate. Indices are on the axes of each space group's standard setting. Each crystal was relaxed beforehand in r²SCAN+rVV10 in VASP. The learned potential PET-MAD ranked its faces and endings, and with D3 chose the arrangement, and but for magnetic metals and some other magnets set the film's thinning and inner displacements and each slab's far face, which DFT holds as they are. r²SCAN+rVV10 in our DFT code (PAW, 480 eV, dipole correction) relaxed up to 6 Å on each side of the interface, and the same atoms of each slab alone, for up to three pairs of endings. The values are those of the pair with the highest work of separation less the cost of its two cuts, which is the potential's less what the bare slabs gain in DFT. Band edges are those of the unstrained bulk crystals in HSE06, plus any spin–orbit shift from r²SCAN in VASP, lined up by the atoms' potentials in each slab's middle, and followed to the interface along any field there.", "check_against_measurements": {"summary": "The barriers were compared with published measurements on 249 pairs, whatever face was measured and with a pair's two barriers related by its measured gap, and were 0.45 eV off for electrons and 0.53 for holes (root mean square), with the largest misses on wide gaps. Their differences between two substrates under one metal beat predicting none, though for electrons only narrowly without the gaps of over 5 eV, but those between two metals on one substrate didn't: they were 0.44 eV off against 0.38, though 70% of those measured at 0.2 eV or more had the right sign. The works were compared with those of 62 pairs, mostly from liquid drops on ceramics or glass and then raised by 28% (the median by which the solid metals' calculated surface energies exceed their liquids' measured surface tensions), and were 0.76 J/m² too high on average, most of all on nitrides, SiC and diamond, and their differences were worse than predicting none (1.04 against 0.54 J/m²). The dipole is unchecked. Where two metals' barriers were calculated to differ by 0.65 eV or more, the measured difference was typically a third of that, so a ranking of metals is the calculation's, and may not hold in real contacts. The 25 electron barriers that were calculated at 0.6 eV or less, with 1.5 eV or more for holes, were 0.5 eV too low on average. About a fifth of the library was added after this comparison: most of its magnets, ordered alloys and semimetals, every crystal of over 24 atoms, and those with Pr, Nd or a noble gas. Eleven electron barriers with those metals, seven of them Cr's, were then 0.77 eV off, or 0.43 without Cr on BN, which was 2.2 eV too low. Three more were stopped unfinished.", "properties": {"electron barrier": {"bar": "missed, with an error in a change of substrate of 0.63 eV, against a bar of 0.40 and 1.31 for predicting no change", "least_change_taken_as_resolved": "0.65 eV"}, "hole barrier": {"bar": "missed, with an error in a change of substrate of 0.80 eV, against a bar of 0.40 and 1.71 for predicting no change", "least_change_taken_as_resolved": "0.8 eV"}}, "failed": {"a barrier's change between two metals on one substrate": "an error of 0.44 eV, against a bar of 0.40 and 0.38 for predicting no change", "work of separation": "an error in a change of 1.04 J/m², against a bar of 0.45 and 0.54 for predicting no change"}}, "known_limit": "Against measurements of liquid metals on crystals with a gap, this method's works of separation did worse than predicting no change. They are those of ideal, clean faces, and can be many times the measured ones, above all on diamond, SiC and nitrides.", "warnings": ["Co₂Si is taken to have no magnetic order, and so has no spin here, whether or not r²SCAN would give it a moment.", "Nothing tests how far the two crystals would react in time, or whether this interface could be grown. Other faces, endings or oxygen contents can give very different values."], "caution": "Some of these results are doubtful; see the notes after them.", "substrate": {"formula": "Ca2Si", "space_group": "Pnma", "lattice_lengths_A": [7.59, 4.809, 8.998], "face": "(001)", "cells_in_the_ending": 1, "outer_planes_before_relaxing": "Ca, CaSi at 0.8 Å, CaSi at 2.4 Å", "on_the_relaxed_bare_face": "each element's outermost atom lies at a depth of 0.0 Å for Ca and 0.6 Å for Si", "hse06_gap_eV": 0.68, "r2scan_rvv10_gap_without_spin_orbit_coupling_eV": 0.5, "spin_orbit_coupling_included": false, "bare_ionisation_energy_eV": 2.78, "bare_electron_affinity_eV": 2.1}, "film": {"formula": "Co2Si", "space_group": "Pnma", "lattice_lengths_A": [4.798, 3.659, 6.982], "face": "(001)", "cells_in_the_ending": 1, "outer_planes_before_relaxing": "CoSi, Co at 1.1 Å, Co at 1.5 Å, CoSi at 2.4 Å", "on_the_relaxed_bare_face": "each element's outermost atom lies at a depth of 0.0 Å for Co and 0.1 Å for Si", "note": "The lattice lengths are the unstrained crystal's, and the bare levels the strained film's.", "bare_work_function_eV": 4.92}, "fit": "2 cells of Co₂Si(001) on 1 of Ca₂Si(001), with [100] along [010], in 36.5 Å² and 78 atoms; the film is strained by +3.7% and +0.2% in the plane and −1.3% along its normal", "values": {"electron_barrier_eV": 0.61, "hole_barrier_eV": 0.06, "work_of_separation_J_per_m2": 2.32, "shortest_distance_across_A": 2.29, "interface_dipole_eV": 2.2}, "standard_errors": {"electron_barrier_eV": 0.2, "hole_barrier_eV": 0.2, "interface_dipole_eV": 0.2}, "definitions": {"electron_barrier_eV": "The substrate's conduction edge less the Fermi level.", "hole_barrier_eV": "The Fermi level less the substrate's valence edge.", "work_of_separation_J_per_m2": "The energy to part the interface into two relaxed slabs, with the film still strained.", "shortest_distance_across_A": "The shortest distance between an atom of the substrate and one of the film.", "interface_dipole_eV": "How far joining raises the film's levels against the substrate's, from where a common vacuum level puts them.", "standard_errors": "Rough allowances for tied endings, a field in a slab, charge in r²SCAN's bands or a semimetal's gap on the k-mesh. They aren't statistical, and leave out the method's own error."}, "search": ["the learned potential PET-MAD, with D3's dispersion, relaxed 32 placings, and has a work of separation of 2.48 J/m² for this one", "Ca₂Si ends, before relaxing and in one cell of its face, in Ca, CaSi at 0.8 Å, CaSi at 2.4 Å", "Co₂Si ends, before relaxing and in one cell of its face, in CoSi, Co at 1.1 Å, Co at 1.5 Å, CoSi at 2.4 Å"], "other_endings": [], "bonding": "shortest distance across 2.29 Å (Co–Si, the film's atom first); contacts within 1.17 times their covalent radii and 0.7 Å of both atoms' shortest: Co–Si 2.7 per nm² at 2.29 Å, Si–Si 2.7 per nm² at 2.51 Å, Co–Ca 13.7 per nm² at 2.76–3.48 Å, Si–Ca 8.2 per nm² at 2.80–3.11 Å", "structure": {"cell_A": [[4.809, 0.0, 0.0], [0.0, 7.59, 0.0], [0.0, 0.0, 48.0]], "symbols": "Ca Si Ca Ca Si Ca Ca Si Ca Ca Si Ca Ca Si Ca Ca Si Ca Ca Si Ca Ca Si Ca Ca Si Ca Ca Si Ca Co Si Co Co Si Co Co Si Co Co Si Co Co Si Co Co Si Co Co Si Co Co Si Co Co Si Co Co Si Co Co Si Co Co Si Co Co Si Co Co Si Co Co Si Co Co Si Co", "substrate_atoms": 30, "positions_from_the_learned_potential_A": [[3.61, 3.54, 6.62], [1.2, 1.94, 7.25], [1.19, 6.58, 7.27], [3.61, 1.07, 8.74], [3.6, 5.68, 8.89], [1.2, 3.68, 9.64], [1.21, 7.48, 10.91], [3.61, 1.92, 11.59], [3.61, 4.97, 11.85], [1.2, 2.62, 13.2], [1.2, 5.67, 13.46], [3.61, 0.15, 14.13], [3.61, 3.94, 15.41], [1.2, 1.87, 16.08], [1.2, 6.42, 16.34], [3.61, 1.17, 17.7], [3.61, 5.72, 17.96], [1.2, 3.65, 18.63], [1.2, 7.44, 19.91], [3.61, 1.92, 20.58], [3.61, 4.97, 20.84], [1.2, 2.62, 22.2], [1.2, 5.67, 22.46], [3.61, 0.15, 23.13], [3.64, 3.82, 24.37], [1.18, 1.75, 24.96], [1.2, 6.44, 25.4], [3.55, 0.94, 26.88], [3.61, 5.46, 26.98], [1.26, 3.74, 27.27], [0.23, 4.07, 41.38], [2.57, 4.07, 41.28], [3.86, 5.97, 40.54], [1.5, 5.97, 40.18], [0.42, 4.07, 39.24], [2.9, 4.07, 39.02], [4.54, 5.97, 38.19], [2.25, 5.97, 37.95], [1.18, 4.07, 37.11], [3.58, 4.07, 36.67], [4.7, 5.97, 35.9], [2.17, 5.96, 35.66], [0.5, 4.08, 34.74], [2.78, 4.07, 34.5], [3.91, 5.97, 33.71], [1.51, 5.97, 33.26], [0.43, 4.09, 32.46], [2.95, 4.08, 32.2], [4.62, 5.96, 31.32], [2.32, 5.96, 31.09], [1.2, 4.1, 30.21], [3.64, 4.15, 29.72], [0.12, 6.04, 29.01], [2.38, 6.08, 28.82], [0.23, 0.27, 41.38], [2.57, 0.28, 41.28], [3.86, 2.17, 40.54], [1.5, 2.18, 40.18], [0.42, 0.28, 39.24], [2.9, 0.28, 39.02], [4.54, 2.17, 38.19], [2.25, 2.17, 37.95], [1.18, 0.28, 37.11], [3.58, 0.28, 36.67], [4.7, 2.18, 35.9], [2.17, 2.17, 35.66], [0.5, 0.28, 34.74], [2.78, 0.28, 34.5], [3.88, 2.18, 33.74], [1.46, 2.18, 33.33], [0.4, 0.27, 32.46], [2.93, 0.27, 32.22], [4.53, 2.2, 31.39], [2.18, 2.19, 31.26], [1.22, 0.26, 30.24], [3.66, 0.23, 29.86], [0.17, 2.11, 29.26], [2.55, 2.16, 29.15]], "relaxed_positions_A": [[3.61, 3.54, 6.62], [1.2, 1.94, 7.25], [1.19, 6.58, 7.27], [3.61, 1.07, 8.74], [3.6, 5.68, 8.89], [1.2, 3.68, 9.64], [1.21, 7.48, 10.91], [3.61, 1.92, 11.59], [3.61, 4.97, 11.85], [1.2, 2.62, 13.2], [1.2, 5.67, 13.46], [3.61, 0.15, 14.13], [3.61, 3.94, 15.41], [1.2, 1.87, 16.08], [1.2, 6.42, 16.34], [3.61, 1.17, 17.7], [3.61, 5.72, 17.96], [1.2, 3.65, 18.63], [1.2, 7.44, 19.91], [3.61, 1.92, 20.58], [3.61, 4.97, 20.84], [1.2, 2.62, 22.2], [1.2, 5.67, 22.46], [3.6, 0.15, 23.12], [3.62, 3.81, 24.35], [1.15, 1.76, 24.97], [1.17, 6.45, 25.42], [3.51, 0.95, 26.86], [3.58, 5.48, 26.98], [1.22, 3.74, 27.26], [0.25, 4.07, 41.43], [2.59, 4.07, 41.33], [3.88, 5.97, 40.6], [1.52, 5.97, 40.23], [0.44, 4.07, 39.29], [2.92, 4.07, 39.07], [4.56, 5.97, 38.24], [2.27, 5.97, 38.0], [1.2, 4.07, 37.16], [3.6, 4.07, 36.72], [4.72, 5.97, 35.95], [2.19, 5.96, 35.71], [0.52, 4.08, 34.79], [2.8, 4.07, 34.55], [3.94, 5.97, 33.74], [1.54, 5.97, 33.31], [0.43, 4.08, 32.51], [2.95, 4.09, 32.24], [4.65, 5.96, 31.36], [2.35, 5.96, 31.1], [1.21, 4.08, 30.23], [3.65, 4.16, 29.77], [0.11, 6.04, 29.03], [2.38, 6.06, 28.84], [0.25, 0.27, 41.43], [2.59, 0.28, 41.33], [3.88, 2.17, 40.6], [1.52, 2.18, 40.23], [0.44, 0.28, 39.29], [2.92, 0.28, 39.07], [4.56, 2.18, 38.24], [2.27, 2.18, 38.0], [1.2, 0.28, 37.16], [3.6, 0.28, 36.72], [4.72, 2.18, 35.95], [2.19, 2.17, 35.71], [0.52, 0.28, 34.79], [2.8, 0.28, 34.55], [3.92, 2.18, 33.77], [1.5, 2.18, 33.36], [0.42, 0.27, 32.5], [2.94, 0.27, 32.27], [4.55, 2.2, 31.42], [2.21, 2.18, 31.27], [1.23, 0.26, 30.26], [3.66, 0.21, 29.89], [0.18, 2.09, 29.27], [2.57, 2.17, 29.16]], "largest_force_eV_per_A": 0.013}, "notes_on_the_results": {"warnings": ["The Fermi level has reached r²SCAN's own valence band, whose carriers hold it back, so the barriers are less sure. The edges are read just behind the relaxed atoms.", "Co₂Si relaxed to a volume 6% under that of the measured structure from which it started."]}, "run_times": ["structure search with the learned potential PET-MAD and D3 (78 atoms): 148 s on 16 vCPUs (AMD EPYC).", "r²SCAN+rVV10 potentials and edges of a bulk crystal in our DFT code (12 atoms): 7 s on 16 vCPUs (AMD EPYC).", "HSE06 band edges of a bulk crystal in our DFT code (12 atoms): 19 s on 16 vCPUs (Intel Xeon).", "r²SCAN+rVV10 relaxation of a slab in our DFT code, 3 runs (30 to 78 atoms): 37 to 289 s each on 16 vCPUs (AMD EPYC, Intel Xeon).", "r²SCAN+rVV10 single point of a slab in our DFT code, 3 runs (30 to 78 atoms): 48 to 292 s each on 16 vCPUs (Intel Xeon)."]}